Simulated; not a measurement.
{"formula": "Cs2MnBr4", "space_group": "Pnma", "property": "dielectric response", "method": {"name": "r²SCAN+U+rVV10 (U = 1.7 eV on Mn) finite displacements for the vibrations and the Born charges, by forces and Berry phases, and HSE06 perturbation theory for the electronic permittivity, at 0 K, in its magnetic order", "program": "dft", "known_error": "In our tests of this method on magnetic insulators in which HSE06 gave a value, most of them with a U, the electronic permittivity was typically 5% from the measured one (12 crystals, whose mean errors reached 10%), and the static one typically 7% (15, many measured at room temperature, whose mean errors reached 21%)."}, "notes": ["Perturbation theory here doesn't take r²SCAN with spin, so the electronic permittivity is HSE06's, on the same structure.", "The indices and the reflectance, at normal incidence, hold well below the gap and above the vibrations, and the polarisability is by Clausius and Mossotti's relation. A single permittivity is a mean over directions, and the single index and the reflectance follow from the mean electronic permittivity. The principal indices are listed lowest first, and the birefringence is their spread.", "Tensors have x along a and y in the plane of a and b, and a Born tensor is that of the atom at its site's listed position, with a row for each direction of the field. An element's sites are numbered in the structure's order.", "The listed frequencies are harmonic, at Γ and transverse, with each degenerate set given once. Stability away from Γ wasn't calculated.", "The remaining notes are on the crystal's structure and ground state.", "A real form can lie above another if it is made at high pressure or temperature. DFT can also misrank two forms, as r²SCAN puts rutile above anatase, and hcp Co above bcc.", "In our tests on five chlorides and bromides, the gap in r²SCAN with a U was up to 1.5 eV too narrow.", "r²SCAN+U+rVV10 can choose the wrong magnetic order, or give one to a crystal that really has none."], "caution": "Some of these results are doubtful; see the notes after them.", "structure": {"cell": {"a": 10.223, "b": 7.71, "c": 13.523}, "sites": [["Cs", "4c", 0.0232, 0.25, 0.1684], ["Cs", "4c", 0.3709, 0.25, 0.9056], ["Mn", "4c", 0.2704, 0.25, 0.5775], ["Br", "4c", 0.0129, 0.25, 0.8984], ["Br", "4c", 0.1838, 0.25, 0.4045], ["Br", "8d", 0.1706, 0.5101, 0.6556]], "relaxed_in": "r²SCAN+U+rVV10 (U = 1.7 eV on Mn)", "starting_structure": "a measured one from the Crystallography Open Database"}, "values": {"static_permittivity": 7.42, "electronic_permittivity": 2.82, "ionic_permittivity": 4.6, "refractive_index": 1.68, "principal_refractive_indices": [1.667, 1.677, 1.69], "birefringence": 0.023, "reflectance_below_the_gap": 0.064, "electronic_polarisability_Å3_per_formula_unit": 24.0, "static_permittivity_tensor": [[5.64, 0, 0], [0, 8.68, 0], [0, 0, 7.93]], "electronic_permittivity_tensor": [[2.85, 0, 0], [0, 2.81, 0], [0, 0, 2.78]], "born_charges_e": [{"site": "Cs1", "mean": 1.3, "tensor": [[1.35, 0, 0.01], [0, 1.24, 0], [-0.01, 0, 1.32]]}, {"site": "Cs2", "mean": 1.31, "tensor": [[1.4, 0, 0], [0, 1.29, 0], [-0.01, 0, 1.23]]}, {"site": "Mn", "mean": 1.79, "tensor": [[1.88, 0, 0.06], [0, 1.81, 0], [0.08, 0, 1.69]]}, {"site": "Br1", "mean": -1.09, "tensor": [[-1.6, 0, 0.03], [0, -0.82, 0], [0.04, 0, -0.86]]}, {"site": "Br2", "mean": -1.1, "tensor": [[-0.96, 0, -0.23], [0, -0.87, 0], [-0.24, 0, -1.49]]}, {"site": "Br3", "mean": -1.1, "tensor": [[-1.03, 0.17, 0.14], [0.22, -1.32, -0.29], [0.11, -0.28, -0.95]]}], "infrared_active_frequencies_cm-1": [18, 21, 22, 29, 38, 39, 43, 50, 51, 52, 58, 61, 62, 67, 68, 73, 74, 76, 78, 81, 84, 86, 93, 93, 171, 173, 230, 235, 237, 243, 244], "permittivity_that_each_adds": [0.74, 0.32, 0.18, 0.76, 0.01, 0.34, 0.15, 0.12, 0.43, 0.1, 0.01, 0.11, 0.11, 0.16, 0.08, 0.19, 0.01, 0.22, 0.02, 0.02, 0.01, 0.04, 0.0, 0.14, 0.0, 0.0, 0.1, 0.11, 0.09, 0.0, 0.03], "other_optical_frequencies_cm-1": [14, 15, 18, 20, 23, 27, 28, 30, 32, 34, 35, 37, 37, 39, 40, 43, 43, 46, 47, 48, 49, 49, 51, 53, 57, 61, 66, 67, 69, 72, 72, 73, 75, 80, 80, 80, 81, 83, 87, 92, 94, 172, 172, 226, 230, 235, 235, 235, 242, 245], "highest_polar_longitudinal_frequency_cm-1": 254}, "ground_state": {"method": "r²SCAN+U+rVV10", "program": "dft", "energy_above_hull_meV_per_atom": 23, "magnetic_order": "antiferromagnetic"}, "notes_on_the_results": {"notes": ["Of the 4.60 that the ions add to the mean permittivity, 0.76 comes from the vibration at 29 cm⁻¹ (kinetic energy 78% Cs and 20% Br), 0.74 from that at 18 cm⁻¹ (91% Br) and 0.43 from that at 51 cm⁻¹ (70% Br and 27% Cs). The polar vibrations' mean frequency, weighted by what each adds and taken over inverse squares, is 30 cm⁻¹.", "The lowest optical vibration's kinetic energy is 94% Br, and the highest one's 66% Mn and 34% Br.", "The lowest frequency is too near zero to tell whether the crystal would distort, since for such a vibration a real one under 20 cm⁻¹ can't be told from an imaginary one.", "The structure's symmetry forbids piezoelectricity.", "For comparison, the crystal was relaxed again and calculated wholly in PBEsol, with a U of 3.9 eV on Mn, without dispersion forces. Its volume there is 2.1% larger. Its gap on the k-mesh is then 3.66 eV. That gives a mean electronic permittivity of 2.96 and no firm static one, with the lowest vibration at 4 cm⁻¹. That relaxation, and any run in PBEsol with phonons or Berry phases, count in this record's times, but not in its values.", "The remaining notes are on the crystal's structure and ground state.", "Another structure of this formula, one built by analogy in space group I4/mmm, lies 12 meV per atom below the crystal."]}, "run_times": {"this_property": ["r²SCAN+U+rVV10 finite-difference Γ-point phonons with their ground state (28 atoms, 12 k-points, spin-polarised): 22 min on 16 vCPUs (Intel Xeon).", "r²SCAN+U+rVV10 single point with Berry-phase polarisation, 27 runs (28 atoms, 18 k-points, spin-polarised): 19 to 76 s each on 16 vCPUs, summing to 21 min.", "HSE06 single point (28 atoms, 4 k-points, spin-polarised): 1.8 min on 16 vCPUs (Intel Xeon).", "HSE06 DFPT permittivity and Born charges with their ground state (28 atoms, 4 k-points, further k-points of its own for the field's response, spin-polarised): 17 min on 32 vCPUs (Intel Xeon).", "PBEsol+U single point (28 atoms, 12 k-points, spin-polarised): 51 s on 4 vCPUs (Intel Xeon).", "PBEsol+U relaxation, 2 runs (28 atoms, spin-polarised): 48 s (36 k-points, 2 steps) and 58 s (12 k-points, 7 steps) on 16 vCPUs (Intel Xeon).", "PBEsol+U single point with band energies, 2 runs (28 atoms, 36 k-points, spin-polarised): 38 s (bands at 4 k-points) and 79 s (bands at 28 k-points) on 16 vCPUs (Intel Xeon).", "PBEsol+U DFPT Γ-point phonons, permittivity and Born charges with their ground state (28 atoms, 12 k-points, further k-points of its own for the field's response, spin-polarised): 13 min on 16 vCPUs (Intel Xeon).", "Together these used 26 vCPU-hours."]}}